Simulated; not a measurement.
{"formula": "Ag6Al", "space_group": "R-3", "property": "Bader charges", "method": {"name": "r²SCAN, with Bader's analysis of the density", "program": "our DFT code", "known_error": "In our tests on over 100 crystals, our DFT code's and VASP's mean charges of an element differed by 0.01 e in the median, and by about 0.3 e at most, in perchlorates, where our DFT code's match a calculation with all the electrons."}, "notes": ["A Bader charge is not an oxidation state: in a salt it's usually smaller, and in an alloy it also counts how the atoms share the space.", "Our own script averages the atoms' charges, and gives any maximum of the density on a bond between two like atoms of a non-metal or metalloid to those atoms.", "Electrons between the atoms, as in an electride, count as an atom's unless the density has a maximum there."], "structure": {"cell": {"a": 7.629, "c": 7.059}, "sites": [["Ag", "18f", 0.0508, 0.2384, 0.6705], ["Al", "3a", 0, 0, 0]], "relaxed_in": "r²SCAN", "starting_structure": "a calculated one from the Alexandria database"}, "values": {"mean_charges_e": {"Ag": -0.17, "Al": 1.0}, "mean_basin_volumes_Å3": {"Ag": 17.8, "Al": 12.1}}, "ground_state": {"method": "r²SCAN", "program": "our DFT code", "energy_above_hull_meV_per_atom": 24, "magnetic_order": "none"}, "run_times": {"this_property": ["Our DFT code, r²SCAN single point with Bader charges (7 atoms, 896 k-points): 23 s on 4 vCPUs (AMD EPYC)."]}}